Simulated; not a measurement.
{"material": "amorphous SiO₂/largely crystalline HfO₂ with an oxide layer of 75% Ti and 25% Sn", "family": "dipole layers between amorphous silica and largely crystalline hafnia", "design": {"dopant": "Sn", "codopant": "Ti", "share": 75}, "added_cations_1e14_per_cm2": {"Sn": 1.81, "Ti": 5.44}, "method": "Learned potentials made this structure. NEP89 quenched the two films, and PET-MAD relaxed them, and then, with every mass set to 25 u, melted the middle of the stack at 5000 K, held it at 3200 K for 4.5 ps, cooled it to 1400 K in 9 ps and then to 100 K, and relaxed it. r²SCAN at 500 eV (PAW, Γ point, dipole correction) then relaxed it for up to 12 steps, towards 0.12 eV/Å. Atoms tagged 0 stayed where the potentials put them, and those tagged 2 moved as one body. The undoped stacks' and crystalline oxides' values were calculated beforehand in the DFT code, with the same PAW files. A threshold shift is the vacuum step of a blank, which is the same stack with a layer of HfO₂, less this stack's.", "check_against_measurements": "This method missed its check: for six elements, differences between mean shifts were 0.32 V off, where 0.25 was allowed and predicting no change gives 0.44. That supports a large change's direction, and not its size. The other quantities are unchecked. No measured shift was compared for Sn. Measured with Ti alone, in other stacks: about +0.25 V for 1 nm of its oxide (Maeng et al., Applied Physics Letters 96, 082905, 2010).", "limits": "There is no silicon channel, gate metal or fixed charge, and the layer was put at the interface by hand. The potentials have no explicit long-range electrostatics. PET-MAD's energies favour large dipoles more than r²SCAN's do, so it probably exaggerates differences between layers. The slab's free faces can set its gap. The melt's height is fixed by an assumed volume for each oxide, which the added thickness mostly repeats.", "note": "This is one small glass. Its step scatters from glass to glass by 0.6 to 1.2 V, depending on the layer, so only the mean of many is a prediction. A state's shares are as the DFT code divides it among the atoms, and another division would give other shares.", "zero_of_the_shifts": "The blank only adds HfO₂ to HfO₂, which should shift nothing, yet its vacuum step lies 0.26 ± 0.05 V from that of the stack with no layer, for an unknown cause. So the zero of these shifts is unsure by about that much, and those from the blank were mostly more negative than the measured ones. This layer's mean shift is negative from the blank and positive from the stack with no layer, so the calculation doesn't show which way it moves a threshold.", "threshold_shift_of_all_cells_V": {"mean": -0.15, "standard_error": 0.065, "cells": 123, "mean_from_the_stack_with_no_layer": 0.126}, "r2SCAN": {"vacuum_step_hafnia_less_silica_eV": -0.823, "slab_gap_eV": 2.655, "highest_filled_state_shares": {"O": 0.96, "Si": 0.0, "Hf": 0.04, "Sn": 0.0, "Ti": 0.0}, "lowest_empty_state_shares": {"O": 0.28, "Si": 0.0, "Hf": 0.03, "Sn": 0.08, "Ti": 0.61}, "threshold_shift_V": -0.559, "largest_force_left_eV_per_angstrom": 0.094, "dopants": {"Sn": {"effective_coordination_number": 5.26, "oxygen_bond_angstrom": 2.046, "share_of_its_oxygens_on_Si": 0.09, "share_of_its_oxygens_on_Hf": 1.0}, "Ti": {"effective_coordination_number": 4.34, "oxygen_bond_angstrom": 1.854, "share_of_its_oxygens_on_Si": 0.2, "share_of_its_oxygens_on_Hf": 0.6}}, "Si_O_Si_bridges": 44, "oxygens_on_one_Si": 8, "O_O_bonds": 0}, "structure_from_the_learned_potentials": {"cell_angstrom": [10.5, 10.5, 29.0], "elements": "O O O O O O O O Si O Si O O O Si O Si O O Si O Si O O Si Si Si O O O Si O O O Si O Si O O O Si O O O O O O O O Si Si Si Si O Si O O O O Si O O Si O Si O Si O O O Si Si Hf O O Hf Hf O O O O Hf O O O O O Hf O Hf O O O O Hf O O Hf O Hf O Hf O O O O O O Hf O O O O Hf Hf Hf O Hf O O Hf O O O Hf O Hf O O O Hf Hf O O Hf O Hf O O O Hf O Hf O Sn O Ti O O O Ti O O O Ti O Ti Sn O O O O O Ti O O Ti O", "tags": "001010101101101100101000000111100101010101101000101000101111001110101011212122221212212111121121211212122211222212112122112122122122112111121211111111111111111111111111", "positions_angstrom": [[5.346, 7.885, 5.508], [6.791, 5.822, 5.908], [6.405, 10.282, 10.379], [0.037, 2.566, 6.724], [0.681, 3.816, 12.489], [3.437, 4.273, 8.143], [0.746, 0.271, 14.839], [1.665, 0.792, 5.756], [3.838, 7.985, 11.558], [6.837, 2.267, 10.059], [1.586, 2.216, 6.518], [7.137, 5.198, 9.682], [0.126, 9.05, 10.388], [2.336, 8.826, 7.254], [7.426, 0.798, 9.574], [1.996, 3.336, 10.196], [7.77, 0.373, 6.356], [4.191, 5.452, 5.884], [6.405, 6.449, 11.774], [1.474, 7.513, 7.73], [9.01, 5.202, 12.834], [8.383, 5.905, 6.178], [7.542, 0.557, 7.952], [5.347, 9.317, 7.704], [9.937, 8.491, 5.968], [5.214, 8.133, 8.819], [2.143, 9.734, 5.893], [3.999, 6.472, 12.193], [6.858, 10.265, 13.071], [4.104, 8.101, 9.95], [10.104, 10.404, 11.076], [5.153, 6.782, 7.903], [8.458, 3.424, 8.043], [5.85, 5.144, 13.851], [2.932, 2.97, 8.958], [4.731, 9.184, 12.195], [5.375, 6.476, 6.306], [5.176, 1.412, 11.928], [8.534, 5.994, 7.803], [4.273, 2.341, 9.645], [9.028, 3.075, 6.545], [7.238, 7.861, 14.18], [9.648, 4.748, 10.1], [8.937, 9.77, 6.057], [0.534, 6.543, 11.582], [9.098, 7.178, 5.431], [3.725, 9.862, 5.452], [1.899, 6.135, 6.951], [8.89, 0.536, 10.222], [8.52, 4.809, 8.913], [5.767, 10.397, 11.88], [2.922, 4.879, 6.712], [5.168, 9.394, 6.076], [10.449, 7.977, 7.422], [9.87, 0.311, 13.974], [0.84, 8.941, 5.189], [6.656, 7.898, 9.54], [3.445, 0.173, 15.7], [9.45, 1.856, 13.685], [5.288, 5.443, 12.364], [6.382, 10.398, 5.642], [2.355, 1.893, 7.904], [1.101, 7.806, 10.737], [5.167, 4.037, 11.515], [7.185, 6.666, 10.397], [8.192, 1.866, 5.848], [5.39, 2.582, 10.79], [2.261, 3.598, 5.92], [1.605, 7.23, 9.306], [8.988, 4.465, 5.693], [9.636, 5.77, 11.405], [7.167, 9.428, 14.416], [3.824, 2.43, 23.386], [9.964, 5.61, 18.306], [2.535, 4.183, 23.756], [1.573, 9.589, 16.452], [1.159, 4.182, 22.286], [0.037, 9.432, 21.99], [7.816, 5.925, 21.796], [7.811, 9.427, 21.795], [9.39, 4.525, 15.264], [3.821, 9.43, 23.387], [1.845, 5.836, 17.322], [5.29, 5.931, 21.988], [4.975, 7.68, 23.807], [5.118, 9.461, 18.741], [2.563, 9.43, 21.804], [8.573, 4.452, 17.257], [2.064, 1.74, 16.992], [2.273, 2.146, 18.982], [5.996, 4.163, 20.256], [7.781, 7.678, 23.748], [7.743, 9.07, 17.716], [1.009, 2.97, 15.097], [1.158, 7.683, 22.288], [2.067, 10.037, 18.622], [2.53, 0.68, 23.758], [7.229, 9.446, 19.678], [9.099, 8.328, 19.704], [3.827, 5.93, 23.384], [8.674, 10.106, 14.941], [6.41, 4.181, 22.281], [8.864, 0.48, 19.237], [10.222, 7.682, 23.811], [4.977, 4.18, 23.809], [2.533, 7.683, 23.76], [1.43, 7.695, 20.003], [2.63, 4.009, 19.226], [9.07, 9.43, 23.379], [2.567, 5.934, 21.803], [0.039, 2.432, 21.99], [5.286, 9.432, 21.991], [8.026, 3.195, 18.857], [9.071, 2.431, 23.38], [7.796, 5.922, 14.474], [5.968, 2.496, 19.132], [4.973, 0.681, 23.811], [9.595, 2.503, 19.991], [7.78, 0.683, 23.744], [10.22, 0.681, 23.808], [3.307, 8.565, 19.378], [0.166, 2.855, 18.222], [7.782, 4.183, 23.757], [3.24, 8.425, 17.277], [6.403, 0.682, 22.279], [7.813, 2.439, 21.796], [0.063, 9.689, 19.242], [0.042, 5.933, 21.995], [10.224, 4.179, 23.81], [4.178, 1.59, 18.627], [1.156, 0.682, 22.286], [9.071, 5.929, 23.382], [8.856, 2.276, 16.457], [5.312, 4.219, 17.831], [6.405, 7.682, 22.278], [6.359, 7.665, 20.165], [5.708, 5.874, 19.324], [0.763, 1.063, 20.119], [6.442, 0.793, 20.191], [2.565, 2.428, 21.804], [1.376, 5.605, 19.24], [5.287, 2.432, 21.99], [8.173, 0.389, 16.907], [0.312, 4.109, 20.307], [4.85, 0.099, 17.12], [7.392, 5.985, 18.243], [1.639, 2.505, 11.768], [7.016, 4.576, 15.903], [10.333, 0.262, 17.216], [1.753, 7.988, 15.285], [10.101, 3.554, 13.934], [4.129, 3.004, 15.432], [9.75, 9.97, 12.614], [0.746, 1.04, 11.228], [2.786, 6.906, 16.312], [3.866, 6.676, 19.194], [2.76, 1.952, 15.022], [8.966, 7.359, 17.905], [8.656, 6.68, 16.086], [0.206, 8.428, 17.584], [6.361, 10.041, 15.703], [8.686, 6.99, 10.873], [2.702, 2.011, 13.207], [0.22, 2.035, 16.611], [2.287, 8.38, 11.676], [6.464, 1.322, 17.47], [5.162, 4.46, 16.0], [4.32, 6.02, 15.842]]}, "structure_after_r2SCAN": {"cell_angstrom": [10.5, 10.5, 29.0], "elements": "O O O O O O O O Si O Si O O O Si O Si O O Si O Si O O Si Si Si O O O Si O O O Si O Si O O O Si O O O O O O O O Si Si Si Si O Si O O O O Si O O Si O Si O Si O O O Si Si Hf O O Hf Hf O O O O Hf O O O O O Hf O Hf O O O O Hf O O Hf O Hf O Hf O O O O O O Hf O O O O Hf Hf Hf O Hf O O Hf O O O Hf O Hf O O O Hf Hf O O Hf O Hf O O O Hf O Hf O Sn O Ti O O O Ti O O O Ti O Ti Sn O O O O O Ti O O Ti O", "tags": "001010101101101100101000000111100101010101101000101000101111001110101011212122221212212111121121211212122211222212112122112122122122112111121211111111111111111111111111", "positions_angstrom": [[5.346, 7.885, 5.508], [6.791, 5.822, 5.908], [6.248, 10.338, 10.288], [0.037, 2.566, 6.724], [0.34, 3.906, 12.319], [3.437, 4.273, 8.143], [0.376, 0.515, 14.812], [1.665, 0.792, 5.756], [3.729, 8.076, 11.441], [6.794, 2.305, 10.038], [1.586, 2.216, 6.518], [7.134, 5.194, 9.687], [-0.002, 9.044, 10.396], [2.336, 8.826, 7.254], [7.341, 0.824, 9.549], [1.983, 3.367, 10.179], [7.77, 0.373, 6.356], [4.191, 5.452, 5.884], [6.417, 6.397, 11.844], [1.474, 7.513, 7.73], [8.815, 5.263, 12.784], [8.383, 5.905, 6.178], [7.542, 0.557, 7.952], [5.347, 9.317, 7.704], [9.937, 8.491, 5.968], [5.214, 8.133, 8.819], [2.143, 9.734, 5.893], [3.92, 6.536, 11.97], [6.752, 10.302, 12.954], [4.013, 8.209, 9.848], [9.982, 10.407, 11.072], [5.153, 6.782, 7.903], [8.458, 3.424, 8.043], [5.497, 5.178, 13.792], [2.932, 2.97, 8.958], [4.603, 9.255, 12.124], [5.375, 6.476, 6.306], [5.088, 1.485, 11.904], [8.534, 5.994, 7.803], [4.259, 2.304, 9.589], [9.028, 3.075, 6.545], [6.874, 7.981, 14.239], [9.652, 4.748, 10.077], [8.937, 9.77, 6.057], [0.49, 6.561, 11.614], [9.098, 7.178, 5.431], [3.725, 9.862, 5.452], [1.899, 6.135, 6.951], [8.763, 0.528, 10.238], [8.52, 4.809, 8.913], [5.64, 10.46, 11.799], [2.922, 4.879, 6.712], [5.168, 9.394, 6.076], [10.449, 7.977, 7.422], [9.518, 0.444, 13.919], [0.84, 8.941, 5.189], [6.592, 7.886, 9.634], [2.967, 0.305, 15.642], [9.076, 1.966, 13.555], [5.138, 5.476, 12.253], [6.382, 10.398, 5.642], [2.355, 1.893, 7.904], [1.001, 7.822, 10.729], [5.082, 4.093, 11.385], [7.174, 6.64, 10.44], [8.192, 1.866, 5.848], [5.337, 2.614, 10.742], [2.261, 3.598, 5.92], [1.539, 7.235, 9.314], [8.988, 4.465, 5.693], [9.621, 5.734, 11.412], [6.858, 9.563, 14.386], [3.108, 2.64, 23.258], [9.467, 5.823, 18.294], [1.819, 4.393, 23.628], [1.054, 9.701, 16.384], [0.442, 4.392, 22.159], [-0.68, 9.642, 21.862], [7.1, 6.135, 21.668], [7.094, 9.637, 21.667], [8.949, 4.61, 15.142], [3.104, 9.64, 23.259], [1.285, 5.928, 17.17], [4.573, 6.141, 21.861], [4.258, 7.89, 23.68], [4.567, 9.631, 18.494], [1.846, 9.64, 21.676], [8.163, 4.66, 17.15], [1.619, 1.989, 16.9], [1.777, 2.338, 18.903], [5.393, 4.373, 20.117], [7.064, 7.889, 23.62], [7.21, 9.242, 17.588], [0.633, 3.148, 14.946], [0.441, 7.893, 22.16], [1.566, 10.22, 18.506], [1.813, 0.89, 23.63], [6.623, 9.621, 19.543], [8.5, 8.546, 19.632], [3.11, 6.14, 23.256], [8.36, 10.227, 14.914], [5.693, 4.391, 22.154], [8.307, 0.677, 19.058], [9.505, 7.893, 23.684], [4.26, 4.39, 23.681], [1.816, 7.893, 23.632], [0.836, 7.959, 19.864], [2.167, 4.181, 19.098], [8.353, 9.64, 23.251], [1.85, 6.144, 21.675], [-0.678, 2.642, 21.862], [4.569, 9.642, 21.864], [7.513, 3.405, 18.731], [8.355, 2.641, 23.252], [7.437, 6.024, 14.397], [5.48, 2.702, 19.022], [4.256, 0.891, 23.683], [9.081, 2.693, 19.816], [7.063, 0.893, 23.616], [9.503, 0.891, 23.68], [2.783, 8.734, 19.229], [-0.316, 3.047, 18.099], [7.066, 4.393, 23.629], [2.6, 8.451, 17.187], [5.686, 0.892, 22.151], [7.097, 2.649, 21.668], [-0.439, 9.826, 19.19], [-0.675, 6.143, 21.867], [9.507, 4.389, 23.682], [3.691, 1.801, 18.496], [0.44, 0.892, 22.158], [8.354, 6.139, 23.254], [8.425, 2.446, 16.344], [4.781, 4.445, 17.688], [5.689, 7.892, 22.15], [5.636, 7.895, 20.024], [5.118, 6.049, 19.157], [0.19, 1.226, 20.002], [5.836, 0.967, 20.052], [1.848, 2.638, 21.676], [0.951, 5.796, 19.135], [4.57, 2.642, 21.863], [7.754, 0.593, 16.871], [-0.16, 4.287, 20.164], [4.427, 0.383, 16.965], [6.859, 6.186, 18.182], [1.389, 2.586, 11.697], [6.573, 4.8, 15.87], [9.902, 0.479, 17.132], [1.151, 8.138, 15.161], [9.73, 3.674, 13.796], [3.766, 3.074, 15.377], [9.591, 10.025, 12.611], [0.614, 1.055, 11.149], [2.188, 6.995, 16.126], [3.197, 6.79, 19.105], [2.35, 2.08, 14.964], [8.419, 7.534, 17.858], [8.277, 6.712, 16.062], [-0.364, 8.631, 17.5], [5.967, 10.297, 15.544], [8.682, 6.97, 10.848], [2.404, 2.125, 13.14], [-0.212, 2.22, 16.474], [2.187, 8.454, 11.626], [6.014, 1.565, 17.343], [4.704, 4.634, 15.857], [3.746, 6.124, 15.624]]}, "run_times": ["melt and quench of 2 cells with the learned potential PET-MAD, 64 runs (168 atoms): 2,200 to 5,316 s each on 4 vCPUs (AMD EPYC, Intel Xeon).", "r²SCAN relaxation, 128 runs (168 atoms): 105 to 1,274 s each on 16 vCPUs (AMD EPYC, Intel Xeon).", "HSE06 single point, 4 runs (168 atoms): 670 to 1,073 s each on 16 vCPUs (AMD EPYC, Intel Xeon)."]}